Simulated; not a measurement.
{"reaction": "[Hg(H₂O)₆]²⁺ + C₂H₂N₃⁻ ⇌ [Hg(C₂H₃N₃)(OH)(H₂O)₂]⁺ + 3 H₂O", "what": "Binding of C₂H₂N₃⁻, to give Hg(II) with 1 × 1,2,4-triazole, at a net charge of +1", "ligand": {"name": "1,2,4-triazole", "as_a_neutral_molecule": "C₂H₃N₃", "SMILES_without_its_movable_protons,_and_with_its_donors_numbered": "c1[n:3]c[n-:1][n:2]1"}, "about": "An equilibrium in water at 25 °C and infinite dilution, of the sort that decides what wet etches, cleans and polishes dissolve and keep in solution. A complex here has one central atom, and is given in its lowest form found, with whatever number of bound waters that has. Ions and ligands are crossed to fill series, so many of these species would really precipitate, polymerise or react further, or form too slowly to be seen, and none of that is considered.", "series": ["Binding of C₂H₂N₃⁻, to give M(II) with 1 × 1,2,4-triazole, at a net charge of +1", "Binding of L, with a charge of −1, to give Hg(II) with 1 × L, at a net charge of +1", "Binding of C₂H₂N₃⁻, to give Hg(II) with n × 1,2,4-triazole, at a net charge of +2 − n"], "method": {"solvent": "There are two models of the water, both inside a continuum. The fuller one gives each solute 12 explicit outer waters, beyond any that are bound to its centre. The other has no outer waters. The continuum has no hydrogen bonds, and hydrates small or highly charged ions too weakly, so without outer waters a reaction that neutralises charge is often too favourable by many powers of ten.", "structures": "The learned potential OrbMol-v2, with a cheap continuum and corrections from DFT, searched the number of bound waters, the donors, the protons' places, the shape and the conformation. The lowest forms were then relaxed in B3LYP-D4 by PySCF, in C-PCM water with SMD's radii, with def2-SVP on H to F, def2-TZVP on heavier atoms (less the main groups' f functions), and diffuse functions on N, chalcogens and halogens. They were ranked by their free energy in ωB97M-V, the main method, less 8 kJ/mol for each bound water, which is our estimate of its gain from outer waters. The lowest was given outer waters, as were any close second and any likely form with one or two more bound waters, which may last only among outer ones. The lowest of those was then taken, by that method and the potential's vibrations, or by DFT's own where those were in doubt. It's used in every method. The model with no outer waters uses the form from which that cluster was begun, which needn't be its own lowest. Except under its clusters, a species is described below as it is with no outer waters.", "outer_waters": "The learned potential searched about 250 arrangements of the outer waters on that form, and B3LYP-D4 relaxed the whole of the likeliest cluster in which the solute keeps its protons and ligands. Its vibrations are from one-sided differences of DFT's forces, less the potential's estimate of their anharmonic error. A solute X has the chemical potential of X(H₂O)₁₂, less that of (H₂O)₁₂ at a twelfth of the liquid's concentration. One minimum so stands for the liquid's many arrangements. Bound waters may come off as it relaxes, which leaves more than 12 outer ones, and those further ones are subtracted at water's own chemical potential. The solute's conformation isn't searched again among the waters, so it may keep an inner hydrogen bond that they would really open. A free ligand, or an ion with only water's ligands, usually has the mean of two or three independent searches. Any CCSD(T) value with outer waters is ωB97M-V's, plus what CCSD(T) changes in the reaction without them, in which each proton is for this counted as H₃O⁺ less H₂O. There is none if a species has another form among the waters.", "free_energies": "All methods share the terms for nuclear motion: a rigid rotor with B3LYP-D4's unscaled harmonic vibrations, from differences of its forces, with Grimme's free-rotor entropy for modes under about 100 cm⁻¹. Small imaginary wavenumbers, which waters' nearly free turns often give, count as real. The terms include the spin's multiplicity and the symmetry number, which for a complex and its clusters is that of its donors on the nearest ideal polyhedron, halved if it's chiral and its ligand isn't. A linear complex has the whole molecule's, if that is larger. Other forms, conformers and orbital degeneracy aren't counted. Solutes are at 1 mol/L, and water is the pure liquid.", "energies": "Final energies are single points by PySCF, in the def2-TZVPD basis with density fitting, in SMD's continuum of water at 25 °C, with SMD18's radii for Br and I and at least 2 Å for each metal. Elements past Kr have def2's scalar-relativistic core potentials, and there is no other relativity, no spin–orbit coupling and no counterpoise correction. The second continuum is C-PCM, with 1.2 times the van der Waals radii (1.32 Å for H, and at least 2.4 Å for metals) and no surface tensions. The values in a vacuum are on the same structures. There most ions with two or more negative charges don't bind their last electrons, which only the basis holds in. CCSD(T) is a composite estimate of its basis limit in a vacuum, with ωB97M-V's solvation energy added: Hartree–Fock in quadruple zeta, MP2's correlation extrapolated from triple and quadruple zeta (both by PySCF), and Psi4's DLPNO-CCSD(T) less its local MP2 in triple zeta, with its normal cut-offs, but for a tight one on pairs and looser ones on triples. The bases are jun-cc-pV(n+d)Z for H, B to F and Al to Cl, cc-pwCVnZ for the d block, and aug-cc-pwCVnZ less its highest diffuse shell for the heavier p block, with core potentials from Cu on. The d block's outer cores and the heavier p block's d shells are correlated, and other cores are frozen. On 14 small reactions of ours, the local approximation was 0.014 eV (0.6% of their mean size) from canonical CCSD(T) on average, and at most 0.04 eV (3%), and bound every complex a little too weakly.", "water": "With outer waters, a water molecule's chemical potential is the step from (H₂O)₁₂ to (H₂O)₁₃, by the means of about 16 searches of each. Without them, it's that of one molecule in the continuum, at 55.34 mol/L.", "properties": "Charges, spins and Wiberg's bond orders are of ωB97M-V's orbitals in SMD, in intrinsic atomic orbitals that are built on the free atoms' Hartree–Fock orbitals. The frontier levels are that calculation's too, where the lowest empty one is often a diffuse state, and the dipole is about the centre of mass.", "tests": "Of 464 species that were searched again with twice the starts, 13 came out over 14 kJ/mol lower with outer waters, which is 2.5 powers of ten in a constant, and 13 as much higher. The largest fall was 25 kJ/mol. Of 925 searches of outer waters on ions that had several, 1 ended over 25 kJ/mol above their middle one, or the lower of two. Such a stray is left out, but wouldn't be noticed in a complex with a ligand, which nearly always has only one. In 189 reactions with no outer waters, ωB97M-V/def2-QZVPPD was 2.9 kJ/mol from the main method on average (4.2% of their free energies' mean size). In 189 reactions with no outer waters, ωB97M-V by Psi4 was 0.9 kJ/mol from the main method on average (1.3% of their free energies' mean size).", "runs": "The runs below include those on rival forms, whose warnings needn't apply to the forms that are used."}, "results": [{"model": "with 12 outer waters", "equation": "[Hg(H₂O)₆]²⁺ + C₂H₂N₃⁻ ⇌ [Hg(C₂H₃N₃)(OH)(H₂O)₂]⁺ + 3 H₂O", "known_error": "Against 553 binding constants that were measured, or follow from measured constants, ωB97M-V's values with 12 outer waters were 2.5 powers of ten off on average (50% of their mean size), with a mean error of +1.8. The other methods' average misses were: PBE0-D3(BJ) 3.3, r²SCAN-D4 2.9, CCSD(T) 2.5 (on 131). Between like-charged cases that differ only in the ion or the ligand, the 2741 changes were off by 67% of their measured mean size, and 92% of the 1754 of a power of ten or more had the right sign. Within one oxidation state, the 2708 changes were off by 67% of their measured mean size, and 92% of the 1736 of a power of ten or more had the right sign. The check of ωB97M-V, whose marks were 2 powers of ten, 50% and 85%, was missed. For the 270 with a ligand that we class, like this one, as binding by one donor, the mean error was +0.3, with a standard deviation of 1.9. For the 137 with this case's charges, the mean error was +1.3, with a standard deviation of 2.0. For the 16 with this ion, the mean error was +0.4, with a standard deviation of 3.3. Too few have this ligand to give an error for those.", "scatter": "Independent searches of one solute's outer waters scatter by about 6 kJ/mol, which here is a standard deviation of about 1.4 in the value.", "log₁₀ K of binding": {"ωB97M-V": 10.5, "PBE0-D3(BJ)": 14.3, "r²SCAN-D4": 12.4}, "agreement": "The 3 methods agree in sign, and span 3.8, or 36% of ωB97M-V's value. They share the structures and the model of the water, whose errors aren't in that spread."}, {"model": "with no outer waters", "equation": "[Hg(H₂O)₆]²⁺ + C₂H₂N₃⁻ ⇌ [Hg(C₂H₃N₃)(OH)(H₂O)]⁺ + 4 H₂O", "known_error": "Against 553 binding constants that were measured, or follow from measured constants, ωB97M-V's values with no outer waters were 9.3 powers of ten off on average (185% of their mean size), with a mean error of +9.3. The other methods' average misses were: PBE0-D3(BJ) 10.0, r²SCAN-D4 10.1, LC-ωPBE-D3(BJ) 10.4, CCSD(T) 9.1 (on 188). Between like-charged cases that differ only in the ion or the ligand, the 2741 changes were off by 121% of their measured mean size, and 93% of the 1754 of a power of ten or more had the right sign. Within one oxidation state, the 2708 changes were off by 120% of their measured mean size, and 93% of the 1736 of a power of ten or more had the right sign. The check of ωB97M-V, whose marks were 2 powers of ten, 50% and 85%, was missed. For the 270 with a ligand that we class, like this one, as binding by one donor, the mean error was +6.9, with a standard deviation of 5.1. For the 137 with this case's charges, the mean error was +7.7, with a standard deviation of 4.2. For the 16 with this ion, the mean error was +5.6, with a standard deviation of 5.1. Too few have this ligand to give an error for those.", "log₁₀ K of binding": {"ωB97M-V": 21.8, "PBE0-D3(BJ)": 26.0, "r²SCAN-D4": 23.2, "LC-ωPBE-D3(BJ)": 27.2, "CCSD(T)": 27.7}, "agreement": "The 5 methods agree in sign, and span 5.9, or 27% of ωB97M-V's value. They share the structures and the model of the water, whose errors aren't in that spread.", "in_another_continuum": {"ωB97M-V in C-PCM": 22.7}}], "free_energy's_parts_kJ_per_mol": {"ωB97M-V energy in a vacuum": -805.8, "ωB97M-V SMD solvation": 741.9, "B3LYP-D4 nuclear motion, with spin and symmetry": -60.6, "total with no outer waters": -124.5, "ωB97M-V change to the model with outer waters": 64.3, "total with 12 outer waters": -60.2}, "species": [{"species": "[Hg(H₂O)₆]²⁺", "spin": "singlet", "coordination_number": 6, "shape": "octahedral", "bonds_to_the_centre": [{"donor": "H₂O", "B3LYP-D4_lengths_Å": [2.402, 2.407, 2.409, 2.412, 2.415, 2.415], "ωB97M-V_bond_orders": [0.13, 0.12, 0.12, 0.12, 0.12, 0.12]}], "ωB97M-V_charges_e": {"Hg": 1.53, "H₂O, on average": 0.08}, "most_positive_proton": {"on": "O", "ωB97M-V_charge_e": 0.434, "B3LYP-D4_bond_length_Å": 0.972}, "ωB97M-V_levels_eV": {"highest filled": -11.367, "lowest empty": -0.404}, "ωB97M-V_dipole_D": 6.81, "ωB97M-V_SMD_solvation_energy_kJ_per_mol": -915.9, "CCSD_T1_diagnostic": 0.012, "B3LYP-D4_zero_point_energy_kJ_per_mol": 376.8, "B3LYP-D4_symmetric_stretch_of_the_bonds_to_the_centre_cm⁻¹": 297, "symmetry_number": 24, "searched": {"relaxations by the learned potential": 264, "constitutions ranked by DFT": 12, "forms that DFT began to relax": 9}, "other_forms": [{"form": "[Hg(H₂O)₇]²⁺", "spin": "singlet", "shape": "capped octahedral", "donors": {"H₂O": 7}, "free_energy_above_it_with_no_outer_waters_kJ_per_mol": {"ωB97M-V": 3.3, "PBE0-D3(BJ)": 9.0, "r²SCAN-D4": 0.2, "LC-ωPBE-D3(BJ)": 9.9}}, {"form": "[Hg(H₂O)₅]²⁺", "spin": "singlet", "shape": "trigonal bipyramidal", "donors": {"H₂O": 5}, "free_energy_above_it_with_no_outer_waters_kJ_per_mol": {"ωB97M-V": 6.7, "PBE0-D3(BJ)": 5.3, "r²SCAN-D4": 10.8, "LC-ωPBE-D3(BJ)": 2.3}}], "forms_compared_with_outer_waters": {"about": "Each is from its own search, and as DFT left it. Their free energies are by ωB97M-V and the learned potential's vibrations, and are unsure by about 10 kJ/mol. ", "forms": [{"form": "[Hg(H₂O)₆]²⁺", "spin": "singlet", "shape": "octahedral", "donors": {"H₂O": 6}, "free_energy_kJ_per_mol": 0}, {"form": "[Hg(H₂O)₇]²⁺", "spin": "singlet", "shape": "capped octahedral", "donors": {"H₂O": 7}, "free_energy_kJ_per_mol": 2}]}, "its_clusters_with_outer_waters": [{"hydrogen_bonds_given_to_the_outer_waters": 11, "hydrogen_bonds_taken_from_them": 4, "ωB97M-V_charge_on_them_e": 0.54, "B3LYP-D4_bonds_to_the_centre_Å": {"H₂O": [2.386, 2.406, 2.412, 2.422, 2.432, 2.455]}, "ωB97M-V_chemical_potential_less_that_with_no_outer_waters_kJ_per_mol": -19.4}, {"hydrogen_bonds_given_to_the_outer_waters": 11, "hydrogen_bonds_taken_from_them": 3, "ωB97M-V_charge_on_them_e": 0.63, "B3LYP-D4_bonds_to_the_centre_Å": {"H₂O": [2.362, 2.407, 2.408, 2.448, 2.449, 2.476]}, "ωB97M-V_chemical_potential_less_that_with_no_outer_waters_kJ_per_mol": -22.4}]}, {"species": "C₂H₂N₃⁻", "spin": "singlet", "ωB97M-V_most_negative_donor's_charge_e": -0.59, "ωB97M-V_levels_eV": {"highest filled": -8.718, "lowest empty": 1.542}, "ωB97M-V_dipole_D": 2.23, "ωB97M-V_SMD_solvation_energy_kJ_per_mol": -270.0, "CCSD_T1_diagnostic": 0.0133, "B3LYP-D4_zero_point_energy_kJ_per_mol": 122.0, "symmetry_number": 2, "searched": {"relaxations by the learned potential": 132, "constitutions ranked by DFT": 1, "forms that DFT began to relax": 1}, "its_clusters_with_outer_waters": [{"hydrogen_bonds_given_to_the_outer_waters": 0, "hydrogen_bonds_taken_from_them": 5, "ωB97M-V_charge_on_them_e": -0.41, "ωB97M-V_chemical_potential_less_that_with_no_outer_waters_kJ_per_mol": -3.3}, {"hydrogen_bonds_given_to_the_outer_waters": 0, "hydrogen_bonds_taken_from_them": 5, "ωB97M-V_charge_on_them_e": -0.39, "ωB97M-V_chemical_potential_less_that_with_no_outer_waters_kJ_per_mol": -5.6}, {"hydrogen_bonds_given_to_the_outer_waters": 0, "hydrogen_bonds_taken_from_them": 5, "ωB97M-V_charge_on_them_e": -0.4, "ωB97M-V_chemical_potential_less_that_with_no_outer_waters_kJ_per_mol": -9.1}]}, {"species": "[Hg(C₂H₃N₃)(OH)(H₂O)]⁺", "spin": "singlet", "coordination_number": 3, "shape": "T-shaped", "opposite_each_other": ["OH and ring N (like atom 3) of C₂H₃N₃"], "bonds_to_the_centre": [{"donor": "ring N (like atom 3) of C₂H₃N₃", "B3LYP-D4_lengths_Å": [2.066], "ωB97M-V_bond_orders": [0.36]}, {"donor": "OH", "B3LYP-D4_lengths_Å": [1.996], "ωB97M-V_bond_orders": [0.48]}, {"donor": "H₂O", "B3LYP-D4_lengths_Å": [2.719], "ωB97M-V_bond_orders": ["under 0.03"]}], "ωB97M-V_charges_e": {"Hg": 1.36, "C₂H₃N₃": 0.26, "H₂O": 0.02, "OH": -0.64}, "the_ligands'_movable_protons_are_on": {"ring N (like atom 1)": 1}, "most_positive_proton": {"on": "O", "ωB97M-V_charge_e": 0.421, "B3LYP-D4_bond_length_Å": 0.97}, "ωB97M-V_levels_eV": {"highest filled": -10.963, "lowest empty": 0.34}, "ωB97M-V_dipole_D": 9.95, "ωB97M-V_SMD_solvation_energy_kJ_per_mol": -320.7, "CCSD_T1_diagnostic": 0.0151, "B3LYP-D4_zero_point_energy_kJ_per_mol": 256.9, "symmetry_number": 1, "searched": {"relaxations by the learned potential": 176, "constitutions ranked by DFT": 32, "forms that DFT began to relax": 9}, "other_forms": [{"form": "[Hg(C₂H₃N₃)(OH)]⁺", "spin": "singlet", "shape": "linear", "donors": {"ring N (like atom 3) of C₂H₃N₃": 1, "OH": 1}, "the_ligands'_movable_protons_are_on": {"ring N (like atom 1)": 1}, "free_energy_above_it_with_no_outer_waters_kJ_per_mol": {"ωB97M-V": -4.7, "PBE0-D3(BJ)": -6.7, "r²SCAN-D4": -3.0, "LC-ωPBE-D3(BJ)": -7.8}}, {"form": "[Hg(C₂H₃N₃)(OH)]⁺", "spin": "singlet", "shape": "linear", "donors": {"ring N (like atom 1) of C₂H₃N₃": 1, "OH": 1}, "the_ligands'_movable_protons_are_on": {"ring N (like atom 3)": 1}, "free_energy_above_it_with_no_outer_waters_kJ_per_mol": {"ωB97M-V": -2.1, "PBE0-D3(BJ)": -3.7, "r²SCAN-D4": -1.0, "LC-ωPBE-D3(BJ)": -4.7}}], "B3LYP-D4_harmonic_wavenumbers_cm⁻¹": "18 66 85 97 100 121 139 194 228 255 272 309 564 646 661 712 901 914 940 978 1036 1078 1170 1198 1300 1330 1438 1537 1573 1581 3285 3296 3568 3762 3766 3841", "B3LYP-D4_atoms_Å": "Hg 0.000 0.000 0.000; C -2.138 -2.187 0.499; N -1.857 -0.898 0.121; C -3.042 -0.340 -0.157; N -3.969 -1.266 0.050; N -3.426 -2.434 0.462; H -1.380 -2.911 0.791; H -3.225 0.680 -0.491; O -1.152 2.121 -1.253; O 1.871 0.694 0.003; H -4.979 -1.166 -0.068; H -0.445 2.754 -1.456; H -1.464 1.820 -2.121; H 1.882 1.471 -0.581", "forms_compared_with_outer_waters": {"about": "Each is from its own search, and as DFT left it. Their free energies are by ωB97M-V and the learned potential's vibrations, and are unsure by about 10 kJ/mol. ", "forms": [{"form": "[Hg(C₂H₃N₃)(OH)(H₂O)₂]⁺", "spin": "singlet", "shape": "seesaw", "donors": {"ring N (like atom 3) of C₂H₃N₃": 1, "H₂O": 2, "OH": 1}, "the_ligands'_movable_protons_are_on": {"ring N (like atom 1)": 1}, "free_energy_kJ_per_mol": 0}, {"form": "[Hg(C₂H₃N₃)(OH)(H₂O)₃]⁺", "spin": "singlet", "shape": "trigonal bipyramidal", "donors": {"ring N (like atom 3) of C₂H₃N₃": 1, "H₂O": 3, "OH": 1}, "the_ligands'_movable_protons_are_on": {"ring N (like atom 1)": 1}, "free_energy_kJ_per_mol": 13}]}, "its_clusters_with_outer_waters": [{"its_form_in_this_cluster": {"form": "[Hg(C₂H₃N₃)(OH)(H₂O)₂]⁺", "spin": "singlet", "shape": "seesaw", "donors": {"ring N (like atom 3) of C₂H₃N₃": 1, "H₂O": 2, "OH": 1}, "the_ligands'_movable_protons_are_on": {"ring N (like atom 1)": 1}}, "hydrogen_bonds_given_to_the_outer_waters": 6, "hydrogen_bonds_taken_from_them": 3, "ωB97M-V_charge_on_them_e": 0.17, "B3LYP-D4_bonds_to_the_centre_Å": {"ring N (like atom 3) of C₂H₃N₃": [2.093], "OH": [2.02], "H₂O": [2.671, 2.693]}, "ωB97M-V_chemical_potential_less_that_with_no_outer_waters_kJ_per_mol": 1.3}], "the_first_cluster's_B3LYP-D4_atoms_Å": "Hg 0.000 0.000 0.000; C -0.747 1.699 -2.522; N 0.176 1.372 -1.571; C 1.273 2.079 -1.883; N 1.007 2.789 -2.970; N -0.260 2.563 -3.385; H -1.756 1.294 -2.558; H 2.217 2.076 -1.343; O 1.612 -1.474 -1.575; O -0.101 -1.084 1.701; O -1.900 -1.148 -1.487; H 1.640 3.463 -3.492; H 1.560 -2.386 -1.200; H 1.083 -1.503 -2.403; H 0.816 -1.056 2.074; H -2.048 -2.076 -1.181; H -1.400 -1.268 -2.322; O -0.471 -3.659 1.346; H -0.367 -2.673 1.522; H -0.557 -4.087 2.210; O 2.540 4.557 -4.320; H 1.958 4.944 -5.028; H 3.272 4.133 -4.794; O -0.019 -4.429 -2.628; H 0.690 -4.386 -1.950; H 0.113 -5.265 -3.101; O 0.797 5.590 -6.131; H 1.063 5.463 -7.054; H 0.002 5.012 -6.007; O 3.823 -2.851 0.842; H 4.643 -3.299 1.097; H 4.088 -2.141 0.210; O 4.062 -0.704 -0.884; H 3.197 -0.938 -1.315; H 4.707 -0.599 -1.599; O -0.194 -1.872 -3.619; H -0.157 -2.845 -3.460; H -0.130 -1.748 -4.578; O 3.232 1.177 0.945; H 3.954 1.748 1.247; H 3.630 0.606 0.246; O 1.610 -3.984 -0.405; H 0.912 -3.937 0.292; H 2.451 -3.742 0.046; O -1.349 3.982 -5.576; H -1.557 3.349 -6.280; H -1.005 3.433 -4.829; O -2.137 -3.828 -0.828; H -1.617 -3.846 0.009; H -1.499 -4.141 -1.505; O 2.526 -0.985 2.565; H 2.982 -1.702 2.074; H 2.797 -0.167 2.087"}], "run_times": ["a search by a learned potential (OrbMol-v2, with a cheap continuum), with single points by B3LYP-D4 in C-PCM water in PySCF, 3 runs (3 to 19 atoms): 18 to 191 s each on 8 vCPUs (AMD EPYC).", "relaxation of the likeliest forms by B3LYP-D4 in C-PCM water, in PySCF, 5 runs (14 to 23 atoms): 115 to 716 s each on 8 vCPUs (AMD EPYC, Intel Xeon).", "a search by a learned potential (OrbMol-v2, with a cheap continuum), with single points and forces by B3LYP-D4 in C-PCM water in PySCF, 2 runs (22 to 23 atoms): 355 to 570 s each on 8 vCPUs (AMD EPYC, Intel Xeon).", "relaxation of the likeliest forms by B3LYP-D4 in C-PCM water, in PySCF, 2 runs (3 to 7 atoms): 17 to 32 s each on 4 vCPUs (AMD EPYC).", "vibrations by B3LYP-D4 in C-PCM water, in PySCF, 4 runs (3 to 11 atoms): 5 to 433 s each on 4 vCPUs (AMD EPYC, Intel Xeon).", "def2-TZVPD single points in PySCF, in four functionals in SMD water, and in ωB97M-V also in C-PCM and a vacuum, 13 runs (3 to 22 atoms): 11 to 422 s each on 4 vCPUs (AMD EPYC, Intel Xeon).", "vibrations by B3LYP-D4 in C-PCM water, in PySCF, 6 runs (14 to 22 atoms): 129 to 445 s each on 16 vCPUs (AMD EPYC, Intel Xeon).", "a search of outer waters by a learned potential (OrbMol-v2, with a cheap continuum), 10 runs (43 to 58 atoms): 606 to 1,168 s each on 32 vCPUs (AMD EPYC, Intel Xeon).", "relaxation with outer waters by B3LYP-D4 in C-PCM water, in PySCF, 10 runs (43 to 58 atoms): 467 to 968 s each on 16 vCPUs (AMD EPYC, Intel Xeon).", "def2-TZVPD single points in PySCF, in three functionals in SMD water, 2 runs (58 atoms): 706 to 980 s each on 32 vCPUs (AMD EPYC).", "def2-TZVPD single points in PySCF, in three functionals in SMD water, 8 runs (43 to 55 atoms): 516 to 1,459 s each on 16 vCPUs (AMD EPYC, Intel Xeon).", "vibrations with outer waters by B3LYP-D4 in C-PCM water, in PySCF, 9 runs (43 to 55 atoms): 1,155 to 2,951 s each on 32 vCPUs (AMD EPYC, Intel Xeon).", "a search for forms with more bound waters by a learned potential (OrbMol-v2, with a cheap continuum), with single points by B3LYP-D4 in C-PCM water in PySCF (20 atoms): 67 s on 8 vCPUs (Intel Xeon)."]}